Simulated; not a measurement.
{"formula": "KTlIn2Cl4", "space_group": "P2/m", "property": "refractive index and optical absorption", "method": {"name": "r²SCAN+rVV10 by independent particles, moved to HSE06's gap, without excitons, local fields, phonons or spin–orbit coupling", "program": "dft", "known_error": "In our tests on 54 crystals with direct gaps over 1.2 eV, it missed the refractive index measured below the gap by 3% on average, while Abbe numbers were about a quarter too high, and absorption near the edge was often only half the measured."}, "notes": ["If p, d or f levels of Tl form a band edge, spin–orbit coupling mixes them, which can shrink the spread between polarisations.", "The onsets share the error of HSE06's gap. In our tests on 150 semiconductors to which it gave 1 to 4 eV, HSE06 missed the measured gap by 0.3 eV on average, and was up to about 1 eV too narrow in ionic ones.", "In our tests on five halides of Tl or Pb, HSE06's gap with the coupling was 0.4 to 1.0 eV narrower than the measured one.", "Coordinates of k are in the reciprocal axes of the conventional cell.", "The remaining notes are on the crystal's structure and ground state.", "Without spin–orbit coupling, the gap in r²SCAN+rVV10 of a halide of Tl or Pb is typically about 10% too narrow.", "With spin–orbit coupling a gap in r²SCAN+rVV10 is usually too narrow, so it needn't be nearer the real one than the gap without."], "caution": "Some of these results are doubtful; see the notes after them.", "values": {"refractive_index_at_long_wavelengths": 2.05, "electronic_permittivity": 4.21, "refractive_index_at_589_nm": 2.18, "birefringence_at_long_wavelengths": 0.004, "birefringence_at_589_nm": 0.01, "abbe_number": null, "onset_of_direct_absorption_at_1_per_μm_eV": 2.6, "onset_above_band_gap_eV": 0.07, "onset_of_direct_absorption_at_10_per_μm_eV": 3.55, "direct_absorption_at_589_nm_per_μm": 0, "efficiency_of_an_ideal_solar_cell_0.5_μm_thick_by_direct_absorption_percent": 10.1}, "structure": {"cell": {"a": 7.739, "b": 4.439, "c": 7.764, "beta": 109.13}, "sites": [["K", "1a", 0, 0, 0], ["Tl", "1e", 0.5, 0.5, 0], ["In", "1f", 0, 0.5, 0.5], ["In", "1g", 0.5, 0, 0.5], ["Cl", "2m", 0.2446, 0, 0.7523], ["Cl", "2n", 0.2424, 0.5, 0.2441]], "relaxed_in": "r²SCAN+rVV10", "starting_structure": "a calculated one from the Alexandria database"}, "ground_state": {"method": "r²SCAN+rVV10", "program": "dft", "energy_above_hull_meV_per_atom": 86, "magnetic_order": "none"}, "notes_on_the_results": {"notes": ["Every transition is moved up by 0.49 eV, which makes the least direct gap 2.53 eV, as in HSE06. That is also its band gap.", "The transition across r²SCAN+rVV10's least direct gap, at the zone-boundary point k = (0.5, 0.5, −0.5), is allowed: its Kane energy 2|p|²/m is 1.59 eV, as a mean over polarisations.", "Some polarisation reaches 1 per μm at 2.56 eV, and at 2.84 eV all of them do, a spread of 0.29 eV. The first polarisation lies along b and the last at 32° from c, 90° apart.", "Up to 10 eV, the mean ε₂, smoothed by 0.1 eV, has peaks of 3.4 at 4.3 eV, 7.6 at 5.9 eV and 4.5 at 8.2 eV.", "The mean index rises by 0.1608 from 656 to 486 nm, for an Abbe number of 7.3, which doesn't count, since the crystal absorbs at or near those wavelengths.", "Sunlight (AM1.5G) offers 5.8 mA/cm² above the band gap of 2.53 eV, of which a film 500 nm thick on a mirror, with no reflection at its front, absorbs 4.9. With only the radiative loss of a perfect absorber with that gap, a film's efficiency would be 10.1%.", "Spin–orbit coupling, which is left out, narrows the least direct gap by 0.14 eV, and may move the onsets by as much."]}, "run_times": {"this_property": ["HSE06 single point with band energies (8 atoms, 45 k-points, bands at 3 k-points): 12 s on 16 vCPUs (Intel Xeon).", "r²SCAN+rVV10 single point with independent-particle optics (8 atoms, 80 k-points, 83 bands, k·p interpolation between the k-points): 84 s on 4 vCPUs (Intel Xeon).", "r²SCAN+rVV10 single point with independent-particle optics (8 atoms, 80 k-points, 1 k-point for the optics, 16 empty bands): 41 s on 4 vCPUs (Intel Xeon).", "Together these used 12 vCPU-minutes."]}}